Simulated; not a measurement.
{"formula": "LiBiPt2O4", "space_group": "P4/nmm", "property": "band gap", "method": {"name": "HSE06, without phonons or spin–orbit coupling, but for the values that name the coupling", "program": "dft", "known_error": "We have no test on such crystals, and in our tests on nine compounds of Pd, Pt or Ir without moments, none an oxide, fluoride or chloride, HSE06 missed the measured gap by 0.3 eV on average, either way."}, "notes": ["The change that spin–orbit coupling makes to the gap is from HSE06 made self-consistent with it."], "values": {"band_gap_eV": 1.25, "gap_type": "indirect", "valence_top_at": "Z", "conduction_bottom_at": "A", "least_direct_gap_eV": 2.05, "least_direct_gap_at": "A", "band_gap_with_spin_orbit_eV": 1.22, "least_direct_gap_with_spin_orbit_eV": 1.64}, "structure": {"origin_choice": 2, "cell": {"a": 6.912, "c": 4.355}, "sites": [["Li", "2a", 0.75, 0.25, 0], ["Bi", "2c", 0.25, 0.25, 0.0351], ["Pt", "4e", 0, 0, 0.5], ["O", "8i", 0.25, 0.523, 0.7407]], "relaxed_in": "r²SCAN", "starting_structure": "a calculated one from the Open Quantum Materials Database"}, "ground_state": {"method": "r²SCAN", "program": "dft", "energy_above_hull_meV_per_atom": 0, "band_gap_eV": 0.45, "band_gap_with_spin_orbit_eV": 0.44, "magnetic_order": "none"}, "run_times": {"this_property": ["HSE06 single point with band energies (16 atoms, 64 k-points, bands at 1 k-point): 36 s on 16 vCPUs (Intel Xeon).", "HSE06 single point (16 atoms, 16 k-points): 11 s on 16 vCPUs (Intel Xeon).", "HSE06+SOC single point (16 atoms, 16 k-points): 39 s on 16 vCPUs (Intel Xeon).", "Together these used 23 vCPU-minutes."]}}